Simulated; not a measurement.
{"formula": "C12H19N3O2", "space_group": "P-1", "property": "refractive index and optical absorption", "method": {"name": "r²SCAN+rVV10 by independent particles, moved to HSE06's gap, without excitons, local fields, phonons or spin–orbit coupling", "program": "dft", "known_error": "In our tests on three crystals of molecules or rare-gas atoms the refractive index was 6 to 9% too high, partly because their relaxed cells are denser than the measured ones."}, "notes": ["Local fields, which are strong in a molecule or a molecular ion, would lower the index most along its bonds, and can halve the birefringence, though they hardly changed a carbonate's.", "The onsets rest on HSE06's gap, which is too narrow in such crystals, and leave out excitons, which lower a real edge and so take back much of that error, or reverse it. In our two tests, that gap lay 0.3 and 0.4 eV above the measured edge of absorption.", "Coordinates of k are in the reciprocal axes of the conventional cell.", "The remaining notes are on the crystal's structure and ground state.", "In a crystal of molecules, the gap in r²SCAN+rVV10 was typically 35 to 45% narrower than by G₀W₀ in our tests."], "structure": {"cell": {"a": 5.611, "b": 8.481, "c": 12.61, "alpha": 94.95, "beta": 95.28, "gamma": 101.51}, "sites": [["C", "2i", -0.0197, 0.3865, 0.1494], ["C", "2i", 0.0843, 0.729, 0.4253], ["C", "2i", 0.1905, 0.2824, 0.571], ["C", "2i", 0.1615, 0.8961, 0.1054], ["C", "2i", 0.1767, 0.8508, 0.3485], ["C", "2i", 0.2039, 0.5997, 0.2875], ["C", "2i", 0.2344, 0.4688, 0.206], ["C", "2i", 0.2215, 0.7765, 0.537], ["C", "2i", 0.3506, 0.8239, 0.1698], ["C", "2i", 0.3566, 0.3453, 0.258], ["C", "2i", 0.4169, 0.0463, 0.7939], ["C", "2i", 0.4239, 0.6896, 0.0987], ["H", "2i", -0.0003, 0.2937, 0.0873], ["H", "2i", -0.0082, 0.8069, 0.0809], ["H", "2i", 0.1097, 0.5258, 0.8879], ["H", "2i", 0.1342, 0.67, 0.7933], ["H", "2i", 0.1194, 0.9962, 0.1553], ["H", "2i", 0.2228, 0.1657, 0.5391], ["H", "2i", 0.1527, 0.6834, 0.5876], ["H", "2i", 0.2565, 0.374, 0.5188], ["H", "2i", 0.1851, 0.8918, 0.5694], ["H", "2i", 0.2376, 0.942, 0.0349], ["H", "2i", 0.2896, 0.3177, 0.6509], ["H", "2i", 0.2407, 0.283, 0.3126], ["H", "2i", 0.275, 0.0971, 0.7527], ["H", "2i", 0.348, -0.0057, 0.864], ["H", "2i", 0.3861, 0.2563, 0.1954], ["H", "2i", 0.4183, 0.7879, 0.5362], ["H", "2i", 0.4322, 0.4527, 0.0737], ["H", "2i", 0.4605, 0.952, 0.7397], ["H", "2i", 0.4675, 0.5962, 0.6976], ["O", "2i", 0.185, 0.9957, 0.3562], ["O", "2i", 0.4744, 0.2744, 0.9817], ["N", "2i", 0.1212, 0.5737, 0.3768], ["N", "2i", 0.2462, 0.76, 0.2642], ["N", "2i", 0.3866, 0.5386, 0.1264]], "relaxed_in": "r²SCAN+rVV10", "starting_structure": "a measured one from the Crystallography Open Database"}, "values": {"refractive_index_at_long_wavelengths": 1.63, "electronic_permittivity": 2.65, "refractive_index_at_589_nm": 1.64, "refractive_index_at_589_nm_by_polarisation": {"at 30° from a": 1.55, "at 38° from b": 1.67, "at 41° from c": 1.71}, "birefringence_at_long_wavelengths": 0.155, "birefringence_at_589_nm": 0.167, "abbe_number": 53, "onset_of_direct_absorption_at_1_per_μm_eV": 5.57, "onset_above_band_gap_eV": 0.29, "onset_of_direct_absorption_at_10_per_μm_eV": 5.79, "direct_absorption_at_589_nm_per_μm": 0, "efficiency_of_an_ideal_solar_cell_0.5_μm_thick_by_direct_absorption_percent": 0.0}, "ground_state": {"method": "r²SCAN+rVV10", "program": "dft", "energy_above_hull_meV_per_atom": 118, "magnetic_order": "none"}, "notes_on_the_results": {"notes": ["Every transition is moved up by 1.24 eV, which makes the least direct gap 5.36 eV, as in HSE06. The band gap in HSE06 is 5.29 eV, and without phonons nothing is absorbed between the two.", "The transition across r²SCAN+rVV10's least direct gap, at a point near k = (0.43, −0.13, 0.35), is weak: its Kane energy 2|p|²/m is 0.02 eV, as a mean over polarisations. The first transition at that point whose mean Kane energy is 1 eV or more lies 1.91 eV higher.", "Some polarisation reaches 1 per μm at 5.38 eV, and each has done so by 6.34 eV. But they don't all reach it at once until 7.10 eV.", "Up to 12 eV, the mean ε₂, smoothed by 0.1 eV, has peaks of 1.4 at 5.9 eV, 2.6 at 7.3 eV, 0.94 at 7.8 eV and 1.1 at 8.4 eV.", "The remaining notes are on the crystal's structure and ground state.", "Its volume ends 9% smaller than in the measured structure from which it began. The calculation leaves out thermal and zero-point expansion."]}, "run_times": {"this_property": ["HSE06 single point with band energies (72 atoms, 12 k-points, bands at 5 k-points): 33 s on 32 vCPUs (Intel Xeon).", "r²SCAN+rVV10 single point with independent-particle optics (72 atoms, 30 k-points, 249 bands, k·p interpolation between the k-points): 64 s on 16 vCPUs (Intel Xeon).", "r²SCAN+rVV10 single point with independent-particle optics (72 atoms, 30 k-points, 1 k-point for the optics, 102 empty bands): 42 s on 16 vCPUs (Intel Xeon).", "Together these used 46 vCPU-minutes."]}}